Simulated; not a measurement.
{"material": "amorphous Zn₅₆Si₂₄In₁₂Ga₈ oxide", "nominal_atomic_percent": {"Ga": 3.42, "In": 5.13, "O": 57.26, "Si": 10.26, "Zn": 23.93}, "how_its_cells_were_made": "The learned potential PET-MAD-S 1.6 cooled 6 melts of about 99 atoms (starting temperature 3300 to 4000 K) at 73 to 88 K/ps, with its pressure corrected to DFT's, to 45% of their starting temperature, and then to 300 K in a few ps. VASP, in r²SCAN+rVV10 without spin, then relaxed each glass's atoms and volume at 0 K. Springs kept the hot anions from pairing. So fast a quench leaves more disorder than a real glass has, and the composition may really crystallise or unmix.", "cell": "Number 6 of 6. One cell's values scatter about the glass's.", "atoms_in_the_cell": {"Ga": 3, "In": 5, "O": 55, "Si": 10, "Zn": 23}, "structure": {"method": "A learned potential's quench, last relaxed in r²SCAN+rVV10 by our DFT code.", "cubic_cell_side_angstrom": 10.618, "positions_angstrom": {"Ga": [[2.07, 2.57, 6.11], [10.19, 7.53, 10.2], [8.31, 1.84, 1.13]], "In": [[0.04, 3.54, 3.35], [0.1, 7.27, 2.57], [8.32, 9.57, 2.92], [5.34, 10.14, 1.84], [0.08, 5.01, 7.99]], "O": [[5.34, 9.24, 9.11], [3.91, 5.43, 6.22], [0.65, 6.8, 4.52], [1.2, 7.44, 0.73], [2.08, 4.98, 9.22], [2.06, 2.57, 10.15], [7.61, 8.78, 6.87], [10.31, 9.48, 2.36], [4.06, 8.8, 0.7], [9.96, 5.73, 9.71], [4.54, 9.79, 6.81], [5.68, 7.1, 5.04], [7.32, 2.83, 10.43], [4.48, 3.69, 9.5], [7.32, 0.49, 1.86], [6.2, 5.45, 2.53], [9.6, 0.28, 7.57], [6.02, 6.45, 7.49], [6.52, 0.9, 6.06], [0.34, 3.34, 6.92], [0.63, 5.1, 2.0], [3.91, 5.32, 0.97], [2.75, 10.04, 8.82], [9.74, 0.74, 0.56], [1.69, 10.61, 1.2], [7.57, 0.73, 9.19], [8.9, 5.77, 6.97], [4.7, 9.78, 3.76], [0.35, 9.08, 9.44], [1.68, 3.61, 4.64], [8.55, 0.07, 4.63], [1.25, 6.49, 7.04], [7.07, 2.37, 4.01], [8.49, 8.24, 9.56], [2.8, 8.03, 5.61], [8.9, 2.22, 5.97], [4.17, 3.9, 3.22], [9.37, 2.6, 8.57], [9.16, 6.9, 1.22], [3.64, 7.14, 9.29], [9.06, 4.56, 4.38], [6.88, 3.09, 7.82], [0.18, 1.52, 2.84], [3.99, 2.05, 5.59], [6.71, 8.5, 2.11], [3.65, 6.39, 3.29], [4.62, 1.3, 1.15], [3.01, 3.13, 7.61], [8.67, 7.68, 3.96], [6.27, 4.51, 5.5], [1.0, 1.12, 6.63], [0.36, 8.83, 6.26], [4.85, 1.11, 8.62], [8.89, 3.45, 1.85], [5.95, 6.99, 10.35]], "Si": [[10.13, 1.86, 7.16], [7.8, 2.34, 8.93], [0.22, 0.33, 1.77], [2.85, 3.52, 9.16], [4.26, 10.26, 8.35], [7.75, 1.39, 5.12], [1.29, 7.59, 5.82], [4.73, 8.04, 10.05], [5.49, 5.8, 6.08], [4.54, 5.28, 2.46]], "Zn": [[2.06, 9.1, 10.57], [7.52, 7.66, 0.55], [3.97, 8.08, 4.12], [1.07, 10.0, 7.73], [9.37, 6.31, 5.15], [2.86, 5.06, 4.53], [5.0, 2.58, 7.3], [7.1, 10.47, 7.62], [5.24, 3.0, 4.45], [2.82, 1.42, 0.74], [9.23, 9.51, 6.06], [5.75, 8.34, 6.58], [7.57, 4.16, 3.2], [6.89, 7.05, 3.46], [3.02, 6.24, 7.77], [7.91, 7.15, 8.01], [2.02, 5.65, 0.6], [8.03, 4.09, 6.32], [4.65, 0.3, 5.23], [5.42, 2.11, 10.28], [5.01, 5.41, 9.96], [9.3, 10.21, 9.49], [9.6, 4.94, 0.81]]}}, "density": {"method": "The volume that VASP's r²SCAN+rVV10 gave after the learned potential's quench.", "known_error": "It was 4% from the measured density (root mean square) in 45 oxide glasses and dense films.", "g_per_cm3": 4.78}, "thermal_conductivity": {"method": "Calculated by the harmonic theory of Allen and Feldman, in r²SCAN+rVV10 without spin, by our plane-wave PAW DFT code. That relaxed the cell's atoms again at its volume, to 0.003 eV/Å, and found its force constants by perturbation theory, at 500 eV and Γ. They were interpolated to 4×4×4 wavevectors, with the long-ranged forces of the Born charges. A mode's diffusivity sums its couplings to the others by the heat flux, and we gave that sum's delta function a Gaussian's standard deviation of 1.1 meV, which is four spacings of the lower half of the modes. The modes have Bose–Einstein statistics, and the structure is frozen at every temperature. Anharmonicity, the long free paths of sound waves, any electrons' heat and a film's interfaces are left out.", "known_error": "It usually reads low, and it failed its check on films. For about 55 bulk oxide glasses at room temperature, it gave a median 0.8 of the measured value, and 0.65 to 1.1 for eight in ten. About a quarter of those were measured as diffusivities, which we multiplied by our own heat capacities. For 19 oxide and nitride films the median was 0.8 too, but that range was 0.5 to 1.6, and it predicted the changes between one laboratory's films no better than assuming none. In–Zn and In–Ga–Zn oxides read 0.45 to 0.75, and no oxide of Hf or Zr could be checked. Other temperatures are nearly unchecked, and the cold values can be much lower still, as Si₃N₄'s was at 100 K.", "at_300_k_w_per_m_k": 0.668, "along_x_y_and_z_at_300_k_w_per_m_k": [0.66, 0.719, 0.625], "by_temperature_w_per_m_k": {"100 K": 0.409, "150 K": 0.519, "200 K": 0.588, "250 K": 0.635, "300 K": 0.668, "400 K": 0.709, "500 K": 0.732, "600 K": 0.747}}, "dielectric_response": {"method": "Perturbation theory in r²SCAN+rVV10 by our DFT code, on a shifted 2×2×2 mesh, with the ions' part from the harmonic modes at Γ. One soft mode can dominate that part in a cell.", "known_error": "These weren't themselves checked against measurements. In 356 oxide cells both constants were a median 2% above those of a method in VASP, whose static constant erred by about 25% against measured oxides. That one was 1.6 to 1.8 times too high for five of nine films with much La or Zr, and only 0.4 to 0.6 of the four highest measured constants, those of Nb₂O₅, SrTa₂O₆, LaLuO₃ and a bismuth borate.", "electronic_dielectric_constant": 3.39, "static_dielectric_constant": 12.5, "mean_born_charges_e": {"Ga": 2.9, "In": 3.13, "O": -1.89, "Si": 3.13, "Zn": 2.1}}, "run_times": ["r²SCAN+rVV10 relaxation, perturbation theory with a field and Allen–Feldman sums in our DFT code (96 atoms): 510 s on 16 vCPUs (AMD EPYC)."]}